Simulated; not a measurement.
{"formula": "ZnInGaO4", "space_group": "R3m", "property": "point defect", "of": {"defect": "La on Zn's site"}, "method": {"name": "DD-RSH-CAM supercell at one k-point, with the atoms relaxed from where r²SCAN left them after a search in PBEsol, and corrected for its size, with r²SCAN's changes of energy in a larger supercell of 175 atoms", "program": "VASP 6.6.1, with our DFT code for the band gap and the permittivities, and pydefect 0.10.1 for the correction", "known_error": "Seventeen donors' levels were 0.19 eV from measured ones on average, but the six deeper than 0.1 eV were 0.4 off and the worst 1.7; those tests had no larger supercell and no relaxation in the hybrid. This method failed a later check on impurities of many sorts, though it would have passed without the cases in Ge. It missed 6 of 24 measured levels, and we allowed at most a fifth. With each missed one put at a band edge, it was off by 19% of the gap on average, and a guess of mid-gap by 28%. That leaves out 82 more, which it hadn't settled or hadn't been run for. Of the 17 in hosts other than Ge it missed 3, and was off by 14%, against that guess's 25%."}, "notes": ["Charges from +1 to −1 were calculated, in a supercell of 63 atoms whose images lie 9.9 Å apart. There, at one mean-value k-point, away from Γ, VASP relaxed eleven defect structures with PBEsol, and then, with r²SCAN, the best at each charge that the defect held. A relaxation stops, often at its first step in the second functional, once it is predicted to gain under 4 meV more in the first or 8 meV in the second, and that gain is counted. One that runs out of steps may have up to 50 meV left. The size correction (after Kumagai and Oba) uses a static permittivity of 9.4 to 13.0 by axis.", "Only the nearest neighbours are listed, so longer bonds may be left out.", "The remaining notes are on the crystal's structure and ground state.", "The gap of an oxide of Zn, Cd, In or tetravalent Sn in r²SCAN is often half the real one."], "caution": "Some of these results are doubtful; see the notes after them.", "values": {"host_band_gap_eV": 4.47, "stable_charges": [1, 0], "further_charges_may_be_stable": true, "transition_levels": [{"charges": "+1/0", "above_valence_band_eV": 4.44, "below_conduction_band_eV": 0.03, "kind": "shallow donor"}]}, "structure": {"cell": {"a": 3.311, "c": 25.764}, "sites": [["Zn", "3a", 0, 0, 0], ["In", "3a", 0, 0, 0.2157], ["Ga", "3a", 0, 0, 0.4316], ["O", "3a", 0, 0, 0.0977], ["O", "3a", 0, 0, 0.3553], ["O", "3a", 0, 0, 0.5074], ["O", "3a", 0, 0, 0.9235]], "relaxed_in": "r²SCAN", "starting_structure": "a calculated one from the Materials Project"}, "ground_state": {"method": "r²SCAN", "program": "our DFT code", "energy_above_hull_meV_per_atom": 22, "magnetic_order": "none"}, "notes_on_the_results": {"notes": ["VASP then relaxed the perfect cell and two of the defect's structures in DD-RSH-CAM, on the same lattice. The perfect cell's atoms moved by up to 0.02 Å, which gained 0.05 eV, and the defect's structures were given the same moves beforehand. The valence-band top is the perfect cell's highest level, moved by r²SCAN's step from its k-point to the true top. The gap of 4.47 eV is DD-RSH-CAM's by our DFT code on r²SCAN's structure, plus the 0.05 eV by which relaxing widened it at the cell's k-point. DD-RSH-CAM's share of exact exchange falls from 100% at short range to 24% at long range, which is the inverse of the crystal's electronic permittivity, and is half way between at 0.3 Å.", "With r²SCAN, VASP also relaxed the states that are stable or nearly so in a larger supercell, of 175 atoms whose images lie 12.8 Å apart, and corrected them likewise. That changed their energies by −0.16 eV at +1. DD-RSH-CAM wasn't run in that cell, and its energies at those charges are given the same changes.", "As the Fermi level rises through the gap, the defect's charge goes from +1 to 0. (+1/0) is shallow: no deeper state of its electron was found, and a hydrogen-like model with a calculated band mass of 0.23 free-electron masses binds it by roughly 0.029 eV. No negative state was found to be stable in the gap.", "Counting from the valence-band top, the study from r²SCAN's energies, in HSE06's gap of 3.0 eV, has (+1/0) shallow, about 0.029 eV from the conduction-band bottom by a hydrogen-like model.", "At a charge of +1, it has 5 O at 2.20 to 2.55 Å, where Zn had 5 O at 1.99 to 2.52 Å.", "In DD-RSH-CAM some of the charge is in a band at a charge of 0, so that state is left out.", "The defect's own relaxation in DD-RSH-CAM gained 0.05 eV at +1.", "Where La has a partly filled d or f shell, its levels are less sure, since its starting structures and spins come from semilocal functionals, and a hybrid too can misplace such a shell. At a charge of −1 the extra electrons spread widely from each of the search's usual starting structures that settled in PBEsol, whose conduction band lies too low. So four distorted starting structures were relaxed again at a k-point where that band lies 1.12 eV higher. None gave a settled structure with those electrons localised in the gap. A DX centre isn't ruled out.", "These further numbers aren't settled. A state at a charge of 0 isn't counted, since some of the charge is in a band. If it is counted, then by DD-RSH-CAM's own states, at +1 and 0, (+1/0) lies 0.50 eV inside the conduction band. The energy of so spread an electron depends on the cell. At its one k-point, the perfect crystal's lowest empty level lies 0.99 eV above the conduction-band bottom, and the electron gains up to 0.48 eV by exchange with itself.", "A shallow level's depth isn't the hybrid's own, since the model takes its mass and permittivity from the study in r²SCAN. In our tests on nine oxides of Zn, Cd or main-group metals, DD-RSH-CAM's gap was always wider than the measured one, by 0.7 eV on average. So this gap may be too wide, and levels may lie nearer one edge or both than is given.", "The functionals r²SCAN, HSE06 and DD-RSH-CAM agree that this defect can turn positive (a donor level), and that it is stable at a charge of +1 and 0. A level counts here however deep it is, and needn't dope the crystal. Further charges may be stable in each. The one level that can be compared is (+1/0): r²SCAN, HSE06 and DD-RSH-CAM make it shallow by the same hydrogen-like model, and differ by under 1% of the gap. These results aren't independent: each hybrid starts from r²SCAN's structures and spins and tries no other charge, and r²SCAN takes HSE06's band edges.", "Across a series of dopants on Zn's site in this crystal, r²SCAN, HSE06 and DD-RSH-CAM mostly agree on the trend of the levels that all three give as values. Among 15 dopants, 74 pairs of those levels have the same charges and lie at least 5% of the gap apart in some functional, and all three put 62 of these pairs in the same order. That leaves out any level that one of them doesn't settle, on which they may agree less. On whether a dopant can turn positive, negative, both or neither anywhere in the gap, they agree for 13 of the 15 whose stable charges all three give."]}, "run_times": {"this_property": ["Our DFT code, r²SCAN DFPT permittivity and Born charges with their ground state (7 atoms, 256 k-points, further k-points of its own for the field's response): 12 s on 16 vCPUs (AMD EPYC).", "Our DFT code, RPA@r²SCAN dielectric matrix at one q-point with its ground state (7 atoms, 16 k-points, 732 empty bands, 150 eV screening cutoff): 9 s on 4 vCPUs (AMD EPYC).", "Our DFT code, DD-RSH-CAM single point (7 atoms, 121 k-points): 15 s on 16 vCPUs (AMD EPYC).", "Our DFT code, DD-RSH-CAM's screened stand-in single point with band energies (7 atoms, 121 k-points, bands at 3 k-points): 36 s on 16 vCPUs (AMD EPYC).", "Our DFT code, r²SCAN single point (7 atoms, 121 k-points): 4 s on 4 vCPUs (AMD EPYC).", "Our DFT code, HSE06 single point with band energies (7 atoms, 121 k-points, bands at 3 k-points): 31 s on 16 vCPUs (AMD EPYC).", "Our DFT code, r²SCAN single point with band energies (7 atoms, 432 k-points, bands at 4 k-points): 5 s on 4 vCPUs (AMD EPYC).", "Our DFT code, r²SCAN DFPT Γ-point phonons, permittivity and Born charges with their ground state (7 atoms, 256 k-points, further k-points of its own for the field's response): 15 s on 16 vCPUs (AMD EPYC).", "pydefect, finite-size charge corrections, 12 runs: 2 to 3 s each on 4 vCPUs (AMD EPYC), summing to 28 s.", "Its runs, timed or not, include those on the perfect crystal, and the semilocal search for the defect's structures."]}}